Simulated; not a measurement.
{"property": "binding energies and charge levels of a defect pair", "host": "α-Al₂O₃", "formula": "Al2O3", "space_group": "R-3c", "defect": "Ge on a site of Al next to an interstitial H", "symbol": "Ge_Al–H_i", "method": "The defects' values and the gaps are calculated by DFT, and not measured. The main ones are the hybrid HSE06's, with PBE0's and r²SCAN's beside them where those were obtained. The program is the DFT code, a plane-wave PAW code, at 420 eV, with one mean-value k-point in each supercell. In every functional the cell is held at r²SCAN's lattice, and the host's sites and the distances between them are r²SCAN's. At each charge r²SCAN relaxed many starts in the small cell (sites, bonds made or broken, spins and random moves), and the best of those in the main cell. HSE06 then relaxed the best few at the charges that might be stable, with further starts where a carrier might settle on one atom. PBE0, whose gap is wider, relaxed HSE06's lowest states again. Charged cells have Kumagai and Oba's correction (Phys. Rev. B 89, 195205), by our own code, with the static permittivity. Band edges are the perfect crystal's in the same functional, a hybrid's from a coarse mesh plus r²SCAN's change to a fine one, and they aren't shifted to the measured gap. As a check of the size, r²SCAN's lowest structures were relaxed again in the large cell. There is no spin–orbit coupling, dispersion term or vibrational energy. Each run's spin is collinear and fixed. Open shells with no net spin were tried only on dangling bonds in a covalent crystal, or where some moments had turned over by themselves. Holes on separate anions were mostly tried only with parallel spins, so their net spin is undecided.", "known_error": "Against 60 measured levels of pairs, most of them in Si and none a deep one in an oxide, this method's HSE06 missed by 0.09 eV on average and by at most 0.42, so close levels or spins may be in the wrong order, and 14 of the 60 came out metastable or at or beyond a band's edge. Against 18 measured binding energies HSE06 missed by 0.21 eV on average and by at most 0.74, nearly always binding too strongly. Other functionals' values weren't checked against measurements. Levels in wide-gap oxides and nitrides are probably less sure, since they move with the share of exact exchange. The large cell moved about 95% of r²SCAN's levels and bindings by 0.09 eV or less, though it tends to move a layered host's further. Searching 61 defects again, with three times the random moves, found a lower state in HSE06 for 5 of them, by 0.2 to 0.5 eV, and at 7 of 183 stable charges.", "definitions": "The two parts are nearest neighbours of their kinds of site, and an interstitial lies beside its partner or on an atom beside it. A binding energy is the separate parts' energy less the pair's, so it's positive where they attract. At a fixed charge the parts share it in the cheapest way that their counted states allow, which may leave a hole (h⁺) or an electron (e⁻) to the crystal. At a given Fermi level each has its own stable charge, and electrons come and go at that level. A neutral defect is the lowest of its neutral state and its charged ones with their carriers given to the crystal, at the band's edge or self-trapped. Each charge has the lowest sites, shape and spin that were found for it, so a level may join states on unlike sites. Levels are thermodynamic. Stable charges, structures and unlabelled values are HSE06's. A level at or just beyond an edge is of a localised state, and may lie inside the real gap, above all where HSE06's is too narrow. Another functional's values are for the same charges, from its own valence band, and may lie outside its own gap. They're left out where no such state was obtained in it, or its lowest isn't counted. A state isn't counted if a carrier has over 30% of its weight spread on the far half of the atoms, so shallow, hydrogen-like levels are missing, and such a donor or acceptor shows as charged across the gap. Nor is one in which the host breaks down at an extreme charge, by joining its anions with more holes than the parts bring or by further atoms leaving their sites, though most that have a milder charge's shape do count, as do most pairs with v_O at +2. Such states weren't searched in full. A state's energy is its cell's less the perfect cell's, with its electrons exchanged at the valence band's top and no reservoir for its atoms. Its nearest atoms are in Å from its middle. An atom's moment is the spin in its share of the cell, which can be a neighbour's dangling bond's. A small v is a vacancy.", "notes_with_values_in_HSE06_unless_they_name_another_method": ["Some of these results are doubtful; see the notes after them."], "band_gap_eV": {"HSE06": 8.11, "PBE0": 8.86, "r2SCAN": 7.14}, "binding_energies": {"at_fixed_charge": [{"reaction": "Ge_Al(+1) + H_i(+1) → Ge_Al–H_i(+2)", "binding_eV": {"HSE06": -0.42, "PBE0": -0.42, "r2SCAN": -0.43, "r2SCAN_in_the_large_cell": -0.42}}, {"reaction": "Ge_Al(+1) + H_i(-1) → Ge_Al–H_i(0)", "binding_eV": {"HSE06": 1.4, "PBE0": 1.4, "r2SCAN": 1.45, "r2SCAN_in_the_large_cell": 1.44}}, {"reaction": "Ge_Al(0) + H_i(-1) → Ge_Al–H_i(-1)", "binding_eV": {"HSE06": 1.54, "PBE0": 1.54, "r2SCAN": 1.6, "r2SCAN_in_the_large_cell": 1.6}}, {"reaction": "Ge_Al(-1) + H_i(-1) → Ge_Al–H_i(-2)", "binding_eV": {"HSE06": 0.78, "PBE0": 0.78, "r2SCAN": 0.82, "r2SCAN_in_the_large_cell": 0.83}}], "by_fermi_level_in_HSE06": [{"fermi_level": "the valence band's top", "reaction": "Ge_Al(+1) + H_i(+1) → Ge_Al–H_i(+2)", "binding_eV": {"HSE06": -0.42}}, {"fermi_level": "mid-gap", "reaction": "Ge_Al(+1) + H_i(+1) → Ge_Al–H_i(+2)", "binding_eV": {"HSE06": -0.42}}, {"fermi_level": "the conduction band's bottom", "reaction": "Ge_Al(-3) + H_i(-1) → Ge_Al–H_i(-2) + 2 e⁻", "binding_eV": {"HSE06": 0.15}}], "between_neutral_defects_in_HSE06": {"binding_eV": {"HSE06": 2.43}, "with_their_carriers_in_the_crystal": []}}, "stable_charges_in_HSE06": [2, 0, -1, -2], "charge_transition_levels": [{"transition": "(+2/0)", "above_valence_band_eV": {"HSE06": 4.57, "PBE0": 4.96, "r2SCAN": 3.7, "r2SCAN_in_the_large_cell": 3.7}, "below_conduction_band_in_HSE06_eV": 3.53}, {"transition": "(0/-1)", "above_valence_band_eV": {"HSE06": 5.8, "PBE0": 6.19, "r2SCAN": 4.94, "r2SCAN_in_the_large_cell": 4.94}, "below_conduction_band_in_HSE06_eV": 2.31}, {"transition": "(-1/-2)", "above_valence_band_eV": {"HSE06": 6.02, "PBE0": 6.4, "r2SCAN": 5.3, "r2SCAN_in_the_large_cell": 5.29}, "below_conduction_band_in_HSE06_eV": 2.08}], "levels_of_metastable_charges_between": [{"transition": "(+2/+1)", "above_valence_band_eV": {"HSE06": 5.14, "r2SCAN": 4.28}, "below_conduction_band_in_HSE06_eV": 2.96}, {"transition": "(+1/0)", "above_valence_band_eV": {"HSE06": 4.0, "r2SCAN": 3.13}, "below_conduction_band_in_HSE06_eV": 4.1}], "parts_alone": {"Ge_Al": {"stable_charges_in_HSE06": [1, -1, -3], "charge_transition_levels": [{"transition": "(+1/-1)", "above_valence_band_eV": {"HSE06": 5.6, "PBE0": 5.98, "r2SCAN": 4.81, "r2SCAN_in_the_large_cell": 4.81}, "below_conduction_band_in_HSE06_eV": 2.51}, {"transition": "(-1/-3)", "above_valence_band_eV": {"HSE06": 7.79, "PBE0": 8.18, "r2SCAN": 7.04, "r2SCAN_in_the_large_cell": 7.02}, "below_conduction_band_in_HSE06_eV": 0.31}], "levels_of_metastable_charges_between": [{"transition": "(+1/0)", "above_valence_band_eV": {"HSE06": 5.94, "PBE0": 6.32, "r2SCAN": 5.1, "r2SCAN_in_the_large_cell": 5.09}, "below_conduction_band_in_HSE06_eV": 2.17}, {"transition": "(0/-1)", "above_valence_band_eV": {"HSE06": 5.26, "PBE0": 5.64, "r2SCAN": 4.53, "r2SCAN_in_the_large_cell": 4.52}, "below_conduction_band_in_HSE06_eV": 2.84}, {"transition": "(-1/-2)", "above_valence_band_eV": {"HSE06": 7.81, "PBE0": 8.19, "r2SCAN": 6.99, "r2SCAN_in_the_large_cell": 6.98}, "below_conduction_band_in_HSE06_eV": 0.3}, {"transition": "(-2/-3)", "above_valence_band_eV": {"HSE06": 7.78, "PBE0": 8.16, "r2SCAN": 7.09, "r2SCAN_in_the_large_cell": 7.06}, "below_conduction_band_in_HSE06_eV": 0.33}]}, "H_i": {"stable_charges_in_HSE06": [1, -1], "charge_transition_levels": [{"transition": "(+1/-1)", "above_valence_band_eV": {"HSE06": 5.49, "PBE0": 5.87, "r2SCAN": 4.64, "r2SCAN_in_the_large_cell": 4.64}, "below_conduction_band_in_HSE06_eV": 2.62}], "levels_of_metastable_charges_between": [{"transition": "(+1/0)", "above_valence_band_eV": {"HSE06": 6.06, "PBE0": 6.45, "r2SCAN": 5.1, "r2SCAN_in_the_large_cell": 5.1}, "below_conduction_band_in_HSE06_eV": 2.04}, {"transition": "(0/-1)", "above_valence_band_eV": {"HSE06": 4.91, "PBE0": 5.3, "r2SCAN": 4.18, "r2SCAN_in_the_large_cell": 4.17}, "below_conduction_band_in_HSE06_eV": 3.19}]}}, "states": [{"method": "HSE06", "charge": 2, "stable_for_fermi_levels_eV": [0.0, 4.57], "net_spin_μB": 0, "structure": "One H lies between the sites, with 1 O at 0.98 Å. One Ge lies on a 6-fold site of Al, with 6 O at 1.83 to 1.98 Å. Those two atoms are 2.72 Å apart.", "energy_eV": {"HSE06": -3774.853}, "of_which_Kumagai_Oba_correction_eV": 0.828, "nearest_atoms": ["H 0.88 1.04 0.00", "Ge -0.88 -1.04 0.00", "O 0.72 1.64 0.76", "O -0.13 0.28 -1.27", "O -1.78 -2.41 0.83", "O 0.77 -1.11 0.84", "O -1.60 0.45 0.83", "O -0.14 -2.26 -1.31", "O -2.31 -1.04 -1.31", "O 2.23 1.82 -1.32", "Al -0.99 1.80 -0.55", "Al 1.59 0.28 1.83", "Al 1.57 3.17 -0.05", "Al 1.54 0.33 -2.22", "O 3.15 0.43 0.86", "O 0.05 3.09 -1.32"], "next_state_found": {"method": "HSE06", "higher_by_eV": {"HSE06": 0.03}, "net_spin_μB": 0, "structure": "One H lies between the sites, with 1 O at 0.98 Å. One Ge lies on a 6-fold site of Al, with 6 O at 1.84 to 1.94 Å. Those two atoms are 2.47 Å apart."}}, {"method": "HSE06", "charge": 1, "stable_for_fermi_levels_eV": null, "net_spin_μB": 1, "structure": "One H lies between the sites, with 1 O at 0.99 Å. One Ge lies on a 6-fold site of Al, with 5 O at 1.82 to 2.14 Å. Those two atoms are 3.36 Å apart. Its largest moments, in μB, are 0.41 on Ge, 0.13 on O and 0.12 on O.", "energy_eV": {"HSE06": -3769.711}, "of_which_Kumagai_Oba_correction_eV": 0.249}, {"method": "HSE06", "charge": 0, "stable_for_fermi_levels_eV": [4.57, 5.8], "net_spin_μB": 0, "structure": "One H lies between the sites, with 1 Ge at 1.48 Å, 6 O at 2.10 to 2.17 Å and 1 Al at 2.21 Å. One Ge lies on a 6-fold site of Al, with 1 H at 1.48 Å and 6 O at 2.01 to 2.03 Å. Those two atoms are 1.48 Å apart.", "energy_eV": {"HSE06": -3765.706}, "of_which_Kumagai_Oba_correction_eV": 0, "nearest_atoms": ["H 0.00 0.00 -0.74", "Ge 0.00 0.00 0.74", "O -0.73 1.25 2.14", "O 1.45 0.01 2.14", "O -0.72 -1.26 2.14", "O 1.05 1.62 0.10", "O 0.87 -1.72 0.10", "O -1.92 0.10 0.10", "O -0.74 1.50 -2.12", "O 1.67 -0.11 -2.12", "O -0.93 -1.39 -2.12", "Al 0.00 0.00 -2.95"], "next_state_found": {"method": "HSE06", "higher_by_eV": {"HSE06": 0.34}, "net_spin_μB": 0, "structure": "One Ge lies 0.36 Å from a 6-fold site of Al, with 1 H at 1.57 Å and 5 O at 1.85 to 2.31 Å. One H lies between the sites, with 1 O at 1.10 Å. Those two atoms are 1.57 Å apart."}}, {"method": "HSE06", "charge": -1, "stable_for_fermi_levels_eV": [5.8, 6.02], "net_spin_μB": 1, "structure": "One H lies between the sites, with 1 Ge at 1.48 Å, 1 Al at 1.84 Å and 3 O at 2.05 Å. One Ge lies 0.48 Å from a 6-fold site of Al, with 1 H at 1.48 Å and 6 O at 1.95 to 2.46 Å. Those two atoms are 1.48 Å apart. Its largest moments, in μB, are 0.46 on Ge.", "energy_eV": {"HSE06": -3759.906}, "of_which_Kumagai_Oba_correction_eV": 0.079, "nearest_atoms": ["H 0.00 0.00 -0.74", "Ge 0.00 0.00 0.74", "Al 0.00 0.00 -2.58", "O 1.05 1.60 0.38", "O 0.86 -1.71 0.38", "O -1.91 0.11 0.38", "O -0.96 -1.45 -1.83", "O -0.78 1.55 -1.83", "O 1.73 -0.11 -1.83", "O 1.56 0.03 2.64", "O -0.81 1.33 2.64", "O -0.75 -1.36 2.64"], "next_state_found": {"method": "HSE06", "higher_by_eV": {"HSE06": 0.49}, "net_spin_μB": 1, "structure": "One H lies between the sites, with 1 Ge at 1.42 Å, 3 O at 1.92 Å and 1 Al at 2.07 Å. One Ge lies 0.95 Å from a 6-fold site of Al, with 1 H at 1.42 Å and 3 O at 1.91 Å. Those two atoms are 1.42 Å apart. Its largest moments, in μB, are 0.46 on Ge."}}, {"method": "HSE06", "charge": -2, "stable_for_fermi_levels_eV": [6.02, 8.11], "net_spin_μB": 0, "structure": "One H lies between the sites, with 1 Ge at 1.54 Å, 1 Al at 1.72 Å and 3 O at 2.07 to 2.08 Å. One Ge lies 0.46 Å from a 6-fold site of Al, with 1 H at 1.54 Å and 6 O at 2.04 to 2.56 Å. Those two atoms are 1.54 Å apart.", "energy_eV": {"HSE06": -3753.885}, "of_which_Kumagai_Oba_correction_eV": 0.493, "nearest_atoms": ["H 0.00 0.00 0.77", "Ge 0.00 0.00 -0.77", "Al 0.00 0.00 2.49", "O 1.10 -1.66 -0.33", "O -1.99 -0.12 -0.33", "O 0.89 1.78 -0.33", "O 1.78 0.10 1.84", "O -0.98 1.49 1.83", "O -0.80 -1.59 1.83", "O -0.86 -1.36 -2.75", "O 1.61 -0.06 -2.75", "O -0.75 1.43 -2.75"], "next_state_found": {"method": "HSE06", "higher_by_eV": {"HSE06": 0.19}, "net_spin_μB": 0, "structure": "One H lies between the sites, with 1 Ge at 1.44 Å, 6 O at 1.99 to 2.32 Å and 1 Al at 2.18 Å. One Ge lies between the sites, with 1 H at 1.44 Å, 3 O at 1.99 to 2.00 Å and 1 Al at 2.53 Å. A 6-fold site of Al is empty, 0.33 Å from the H and 1.11 Å from the Ge. Those two atoms are 1.44 Å apart."}}, {"method": "HSE06", "charge": -3, "stable_for_fermi_levels_eV": null, "net_spin_μB": 1, "structure": "One H lies on a 6-fold site of Al, with 1 Ge at 1.44 Å, 6 O at 2.00 to 2.40 Å and 1 Al at 2.22 Å. One Ge lies between the sites, with 1 H at 1.44 Å, 3 O at 1.99 to 2.33 Å and 2 Al at 2.50 to 2.52 Å. Those two atoms are 1.44 Å apart. Its largest moments, in μB, are 0.37 on Ge and 0.14 on Al.", "energy_eV": {"HSE06": -3744.952}, "of_which_Kumagai_Oba_correction_eV": 1.236}, {"method": "HSE06", "charge": -4, "stable_for_fermi_levels_eV": null, "net_spin_μB": 0, "structure": "One Ge lies 0.66 Å from a 6-fold site of Al, with 1 H at 1.56 Å, 3 O at 2.09 to 2.33 Å and 2 Al at 2.38 to 2.68 Å. One H lies between the sites, with 1 Ge at 1.56 Å, 2 Al at 1.70 to 1.99 Å and 2 O at 1.88 to 2.00 Å. Those two atoms are 1.56 Å apart. Of the host's other atoms, these have drawn apart: O–Al from 1.97 to 2.72 Å, Al–O from 1.97 to 2.64 Å and Al–O from 1.97 to 2.71 Å.", "energy_eV": {"HSE06": -3736.797}, "of_which_Kumagai_Oba_correction_eV": 2.169}], "search": {"charges_tried": [-4, -3, -2, -1, 0, 1, 2], "r2SCAN_relaxations_in_the_small_cell": 440, "r2SCAN_relaxations_in_the_main_cell": 51, "HSE06_relaxations": 25}, "host_crystal": {"lattice": "relaxed in r²SCAN", "primitive_cell_Å": ["-4.7587 0.0000 0.0000", "2.3794 -4.1212 0.0000", "-2.3794 1.3737 4.3315"], "atoms_Å": ["Al -4.7587 0.0000 1.9243", "Al 0.0000 -2.7474 2.4072", "Al -2.3794 -1.3737 0.2415", "Al -2.3794 -1.3737 4.0901", "O -3.3008 0.0000 3.2487", "O -1.4579 -2.7474 1.0829", "O -3.1083 -2.8586 3.2487", "O -1.6504 0.1112 1.0829", "O -0.7289 -1.2626 3.2487", "O -4.0298 -1.4849 1.0829"], "static_permittivity_in_r2SCAN_xx_yy_zz": [9.3, 9.3, 11.3], "supercells": {"small": {"atoms": 80, "nearest_image_Å": 9.5}, "main": {"atoms": 190, "nearest_image_Å": 12.7, "matrix": [[-2, -3, -1], [0, 2, -1], [3, 0, -1]], "k_point": [0.23, -0.23, -0.25]}, "large": {"atoms": 380, "nearest_image_Å": 16.1}}}, "notes_on_the_results": {"notes_with_values_in_HSE06_unless_they_name_another_method": ["Ge_Al(-3) has more electrons than such parts usually hold, near the conduction band, so some may be the host's own."]}, "run_times": ["search of many r²SCAN relaxations, four at a time, in the small cell, 11 runs (80 to 81 atoms): 493 to 1,028 s each on 16 vCPUs (AMD EPYC).", "r²SCAN relaxation, in the main cell, 52 runs: 32 to 192 s each on 8 vCPUs (AMD EPYC, Intel Xeon).", "HSE06 band edges, in the primitive cell (10 atoms): 9 s on 32 vCPUs (AMD EPYC).", "r²SCAN band edges, in the primitive cell, 2 runs (10 atoms): 8 to 29 s each on 32 vCPUs (AMD EPYC).", "HSE06 relaxation, in the main cell, 26 runs: 5 to 13 s each on one H100.", "r²SCAN relaxation, in the large cell: 32 s on 32 vCPUs (AMD EPYC).", "r²SCAN relaxation, in the large cell, 4 runs: 6 to 8 s each on one H100.", "PBE0 relaxation, in the main cell, 5 runs: 5 to 7 s each on one H100.", "PBE0 band edges, in the primitive cell (10 atoms): 10 s on 32 vCPUs (AMD EPYC)."]}